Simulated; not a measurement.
{"formula": "La2ScZnO", "space_group": "P4/mmm", "property": "optical response and colour of a metal", "method": {"name": "r²SCAN", "program": "dft", "known_error": "In our tests on 21 metals, its reflectance near 633 nm missed the measured one by 4 percentage points in the median, but by 19 to 28 in copper, TiN and AuAl₂, and in an earlier test by 38 in VN."}, "notes": ["The spectrum is that of independent particles, without local fields or spin–orbit coupling. The free electrons' damping isn't calculated, but taken as 0.1 eV. The transitions between bands are smeared by 0.1 eV, and their lifetimes, which would smooth peaks and dips, are left out.", "A reflectance is a flat surface's at normal incidence, and the colour is that of its mirror reflection in daylight. They and ε are means over polarisations. The film is free-standing and has that mean ε, and the sunlight is AM1.5G. The sphere is far smaller than the wavelength, and a value for a range is a mean over photon energy. The dip is the lowest clear local minimum from 390 to 750 nm, and its place is only rough.", "These are the figures of the magnetic order that is given, and can change much with that order. The plasma energy and colour can be far off if the moments are false. r²SCAN misplaces the f levels of La, so the transitions from or to them are unreliable.", "The lowest plasmon is taken as the first energy at which ε₁ rises through zero with an ε₂ under 2, or under 5 if that zero is sharp. The strongest peak of energy loss can lie far higher. Over 8 eV ε₁ often grazes zero, so the plasmon can be many eV wide, and another zero could have counted. Its energy hasn't been tested against measurement."], "caution": "The crystal's structure or ground state is in some doubt; see the notes after the results.", "values": {"unscreened_plasma_energy_of_free_electrons_eV": 3.34, "least_unscreened_plasma_energy_over_polarisations_eV": 3.14, "polarisation_of_plasmon_and_onset": "none, as they are those of the mean ε", "lowest_plasmon_eV": 12.19, "interband_onset_eV": null, "reflectance_percent": {"450 nm": 53, "550 nm": 61, "633 nm": 59, "650 nm": 57}, "permittivity_at_633_nm": {"ε1": -2.7, "ε2": 25}, "dip_in_reflectance": {"wavelength_nm": 720, "reflectance_percent": 51}, "interband_ε2": {"0.5 eV": 43, "0.75 eV": 33, "1 eV": 33, "1.25 eV": 25, "1.5 eV": 20, "2 eV": 24, "3 eV": 8.6, "5 eV": 4.7}, "plasmonic_quality_−ε1/ε2_at_633_nm": 0.11, "colour_CIELAB": {"L*": 82, "a*": -4, "b*": 5, "C*": 7}, "sunlight_absorbed_by_an_opaque_piece_percent": 42, "daylight_through_a_10_nm_film_percent": 24, "width_of_hyperbolic_range_eV": 0.0, "absorption_of_a_small_sphere_in_water_um2_per_um3": {"400 to 700 nm": 21, "700 to 1350 nm": 6.0}, "mean_interband_ε2_from_800_to_2500_nm": 30}, "structure": {"cell": {"a": 5.239, "c": 4.159}, "sites": [["La", "2e", 0, 0.5, 0.5], ["Sc", "1a", 0, 0, 0], ["Zn", "1c", 0.5, 0.5, 0], ["O", "1b", 0, 0, 0.5]], "relaxed_in": "r²SCAN", "starting_structure": "a calculated one from the Alexandria database"}, "ground_state": {"method": "r²SCAN", "program": "dft", "energy_above_hull_meV_per_atom": 84, "magnetic_order": "ferromagnetic"}, "notes_on_the_results": {"notes": ["The free electrons' plasma energy is 3.34 eV (3.4 across c and 3.1 along c). The mean ε₁ first rises through zero at 0.80 eV, but with an ε₂ of 34 that is too damped to count as a plasmon. The lowest zero that is sharp, or has little loss, is the plasmon at 12.19 eV.", "The mean ε₂ of the transitions between bands is already over 1 at 0.3 eV, the lowest energy that is looked at, so no onset is given. A clear window, in which it stays under 1 just above the plasmon, is looked for only where the plasmon lies under 5 eV.", "At 633 nm, depending on the polarisation, it reflects 57% across c and 63% along c, a contrast of 6 points.", "The absorption of a small sphere of it in water has no strong, clear peak between 0.5 and 5 eV, but rises to 81 μm² per μm³ by 5 eV. The sphere's plasmon needs ε₁ near −3.5 and a small ε₂.", "From 6.98 eV to 8 eV, the highest that is looked at, ε₁ is negative for one polarisation and positive for another, and that is the widest of several such stretches. But to count as hyperbolic it has to be larger in size than ε₂ in both, and no such range is 0.05 eV wide. Within that stretch it comes nearest at 7.80 eV, where ε is 0.58 + 2.7i across c and −1.3 + 1.9i along c.", "The remaining notes are on the crystal's structure and ground state.", "DFT often gives a metal weak moments that the real one lacks, so this one's may not be real."]}, "run_times": {"this_property": ["r²SCAN single point with independent-particle optics (5 atoms, 768 k-points, 384-point k-mesh for the optics, 89 bands, k·p interpolation between the k-points, spin-polarised): 1.7 min on 4 vCPUs (AMD EPYC)."]}}